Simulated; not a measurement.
{"formula": "Y2O3", "space_group": "P2_1/m", "property": "band gap", "method": {"name": "HSE06, without phonons or spin–orbit coupling, but for the values that name the coupling", "program": "dft", "known_error": "In our tests on crystals other than halides to which it gave 4 to 6 eV, HSE06 missed 14 measured band gaps by 0.4 eV on average, nearly always too narrow, and 28 edges of absorption by as much, either way."}, "caution": "The crystal's structure or ground state is in some doubt; see the notes after the results.", "values": {"band_gap_eV": 4.34, "gap_type": "direct", "valence_top_at": "Γ", "conduction_bottom_at": "Γ", "least_direct_gap_eV": 4.34, "band_gap_with_spin_orbit_eV": 4.34}, "measured": ["Measured on Y2O3 (cubic, Ia-3): band gap 5.6 eV.", "Measured on Y2O3 (Ia-3): band gap 5.8 eV."], "structure": {"cell": {"a": 9.1, "b": 3.384, "c": 9.279, "beta": 106.45}, "sites": [["Y", "2e", 0.0488, 0.25, 0.1845], ["Y", "2e", 0.1666, 0.25, 0.5859], ["Y", "2e", 0.4385, 0.25, 0.3283], ["Y", "2e", 0.6809, 0.25, 0.0134], ["O", "2e", 0.1063, 0.25, 0.9535], ["O", "2e", 0.4065, 0.25, 0.5671], ["O", "2e", 0.4634, 0.25, 0.1004], ["O", "2e", 0.7372, 0.25, 0.7796], ["O", "2e", 0.8087, 0.25, 0.2566], ["O", "2e", 0.9216, 0.25, 0.597]], "relaxed_in": "r²SCAN", "starting_structure": "a calculated one from the Materials Project"}, "ground_state": {"method": "r²SCAN", "program": "dft", "energy_above_hull_meV_per_atom": 78, "band_gap_eV": 3.34, "magnetic_order": "none"}, "notes_on_the_results": {"notes": ["Spin–orbit coupling doesn't change the gap in r²SCAN on this structure, and so is taken not to change HSE06's.", "The remaining notes are on the crystal's structure and ground state.", "The crystal lies 78 meV per atom above another structure of this formula, a measured one (COD 1513300) in space group Ia-3."]}, "run_times": {"this_property": ["HSE06 single point with band energies (20 atoms, 24 k-points, bands at 4 k-points): 25 s on 16 vCPUs (Intel Xeon).", "r²SCAN+SOC single point with band energies (20 atoms, 36 k-points, with a search for the band edges over many further k-points): 19 s on 16 vCPUs (AMD EPYC).", "Together these used 12 vCPU-minutes.", "Of these, the runs added for a study of the band edges with spin–orbit coupling (methods run: r²SCAN+SOC) used 5.1 vCPU-minutes.", "A calculation may also rest on runs that weren't added for it."]}}